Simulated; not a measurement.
{"formula": "ScZr2Sn", "space_group": "P4/mmm", "property": "Bader charges", "method": {"name": "r²SCAN, with Bader's analysis of the density", "program": "our DFT code", "known_error": "In our tests on over 100 crystals, our DFT code's and VASP's mean charges of an element differed by 0.01 e in the median, and by about 0.3 e at most, in perchlorates, where our DFT code's match a calculation with all the electrons."}, "notes": ["A Bader charge is not an oxidation state: in a salt it's usually smaller, and in an alloy it also counts how the atoms share the space.", "Our own script averages the atoms' charges, and gives any maximum of the density on a bond between two like atoms of a non-metal or metalloid to those atoms.", "Electrons between the atoms, as in an electride, count as an atom's unless the density has a maximum there.", "The values leave out spin–orbit coupling."], "caution": "The crystal's structure or ground state is in some doubt; see the notes after the results.", "structure": {"cell": {"a": 4.432, "c": 4.549}, "sites": [["Sc", "1a", 0, 0, 0], ["Zr", "2e", 0, 0.5, 0.5], ["Sn", "1c", 0.5, 0.5, 0]], "relaxed_in": "r²SCAN", "starting_structure": "a calculated one from the Alexandria database"}, "values": {"mean_charges_e": {"Sc": 1.2, "Zr": 0.33, "Sn": -1.85}, "mean_basin_volumes_Å3": {"Sc": 13.2, "Zr": 21.6, "Sn": 32.8}}, "ground_state": {"method": "r²SCAN", "program": "our DFT code", "energy_above_hull_meV_per_atom": 72, "magnetic_order": "antiferromagnetic", "kind_of_order_is_decided_in_this_method": false}, "notes_on_the_results": {"notes": ["The remaining notes are on the crystal's structure and ground state.", "Another structure of this formula, one from Alexandria in space group Cmcm, lies 62 meV per atom below the crystal.", "The magnetic order is undecided, since the lowest states are too close to rank with confidence. DFT often gives a metal weak moments that the real one lacks, so this one's may not be real."]}, "run_times": {"this_property": ["Our DFT code, r²SCAN single point with Bader charges (8 atoms, 1,210 k-points, spin-polarised): 58 s on 16 vCPUs (Intel Xeon)."]}}